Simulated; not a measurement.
{"formula": "Li8PbO6", "space_group": "R-3", "property": "point defect", "of": {"defect": "Al on Pb's site"}, "method": {"name": "r²SCAN supercell at one k-point, searched from several starting structures in PBEsol, relaxed in VASP, given its energies by single points in our DFT code, corrected for its size, and set against HSE06's band edges", "program": "VASP 6.6.1 for the supercells' structures, with our DFT code for their energies, our DFT code for the band edges and the permittivity, and pydefect 0.10.1 for the correction", "known_error": "Twenty-four acceptors' levels were 0.26 eV from measured ones on average, and mostly too deep, and localised holes were up to 0.8 eV too deep; formation energies were 0.5 eV off for Schottky and Frenkel pairs, nearly all in halides, and a like calculation of neutral oxygen vacancies was 0.8 eV off. All those tests but the oxygen vacancies' had VASP's energies for the supercells, and not our DFT code's. The cells weren't relaxed again in our DFT code, which would usually change the energies only slightly. A capture's relaxation and emission peak are more sensitive to that."}, "notes": ["Charges from +3 to −1 were calculated, in a supercell of 90 atoms whose images lie 9.9 Å apart. There, at one mean-value k-point, away from Γ, VASP relaxed 21 defect structures with PBEsol, and then, with r²SCAN, the best at each charge that the defect held. A relaxation stops, often at its first step in the second functional, once it is predicted to gain under 4 meV more in the first or 8 meV in the second, and that gain is counted. One that runs out of steps may have up to 50 meV left. The size correction (after Kumagai and Oba) uses a static permittivity of 11.9 to 12.2 by axis.", "Each charge's spin was chosen at a k-point that splits degenerate levels, and in PBEsol unless another came close there, so a higher one may be the true one. Only the nearest neighbours are listed, so longer bonds may be left out. In such a compound of Pb, HSE06's gap may be too wide as well as too narrow, and the levels' depths err with it. The edges' error also passes into the formation energies of charged states, and of those with a shallow or localised carrier.", "The remaining notes are on the crystal's structure and ground state.", "The gap in r²SCAN is typically 20 to 30% too narrow, by our tests."], "caution": "Some of these results are doubtful; see the notes after them.", "structure": {"cell": {"a": 5.521, "c": 15.626}, "sites": [["Li", "6c", 0, 0, 0.3491], ["Li", "18f", 0.0199, 0.3712, 0.8787], ["Pb", "3a", 0, 0, 0], ["O", "18f", 0.0083, 0.3559, 0.7507]], "relaxed_in": "r²SCAN", "starting_structure": "a measured one from the Crystallography Open Database"}, "values": {"host_band_gap_eV": 4.08, "stable_charges": [1, 0, -1], "further_charges_may_be_stable": true, "transition_levels": [{"charges": "+1/0", "above_valence_band_eV": null, "below_conduction_band_eV": null}, {"charges": "0/-1", "above_valence_band_eV": 1.62, "below_conduction_band_eV": 2.46, "kind": "hole localised at the defect"}], "formation_energy_with_fermi_level_at_valence_band_top_eV": {"+1": null, "0": 2.17, "-1": 3.8}, "formation_energy_with_fermi_level_in_mid_gap_eV": 1.76, "growth_for_these_energies": {"favours_the_defect": "most", "chemical_potentials_from_elements_at_0_K_eV": {"Al": -7.45, "Pb": -1.7}, "in_equilibrium_with": ["O₂ gas at 1000 K and 1 bar", "solid Li₂O from the Materials Project", "solid Li₅AlO₄ from the Materials Project"]}, "unpaired_electrons": {"+1": 2, "0": 1, "-1": 0}, "capture_of_a_carrier": {"charge_before": 0, "captures": "electron", "zero_phonon_line_eV": 2.46, "relaxation_energy_eV": 1.42, "mean_phonon_energy_meV": 65, "huang_rhys_factor": 21.8, "classical_barrier_to_nonradiative_capture_eV": 0.19, "emission_peak_if_radiative_eV": 1.04, "emission_width_at_300_K_eV": 0.78}}, "ground_state": {"method": "r²SCAN", "program": "our DFT code", "energy_above_hull_meV_per_atom": 0, "magnetic_order": "none"}, "notes_on_the_results": {"notes": ["Aligned by the mean electrostatic potential, HSE06's valence-band top lies 0.76 eV below r²SCAN's, and its conduction-band bottom 0.23 eV above r²SCAN's, whose gap is 3.10 eV with the supercell's settings. These values leave out spin–orbit coupling, which widens the ground state's gap by 0.02 eV. Unless it is said below, a deep level stays put while those edges move, so its depth changes by that edge's shift.", "The formation energies and levels are from single points in our DFT code with r²SCAN, at the same k-point, on the structures that VASP relaxed: the perfect cell's and the defect's at charges of +3, +2, +1, 0 and −1, and also as the trapped hole distorts it. The elements' energies are our DFT code's too, as the chemical potentials are. The structures, the spins, the orbitals that decide which states count and the relaxation that follows a capture are VASP's. So are r²SCAN's own gap and band edges above, and the energy by which the perfect crystal traps a carrier, which therefore compares only roughly with the energies here.", "At the level (0/−1) the hole is localised on a pair of O that were 2.85 Å apart. Its energy is taken from the orbital that it empties, in the distorted cell with that orbital filled, since r²SCAN would spread it out, and moves with the valence-band top from r²SCAN to HSE06.", "At a charge of −1, it has 6 O at 2.02 Å, where Pb had 6 O at 2.19 Å. At a charge of +1, with two unpaired electrons and 82% of the atoms' spin on six O, it has 6 O at 1.97 Å, where Pb had 6 O at 2.19 Å. At a charge of 0 the defect has the localised hole. It is shared by two O, which close from 2.85 to 2.51 Å and hold 46% and 41% of its orbital.", "At a charge of 0 the defect can capture an electron from the conduction-band bottom, which frees 2.46 eV. The atoms then move, by 2.0 amu^½ Å in mass-weighted distance, and give 1.42 eV to phonons, so the emission peaks at 1.04 eV. Of that relaxation, 0.45 eV is the correction for the cell's size, mostly for the ions' polarisation beyond it. The motion and its forces are only those within the cell. By the forces that set off that motion, the phonons' mean energy is 65 meV, and so the Huang–Rhys factor is 22. That makes the band 0.72 eV wide at half its height in the cold, and 0.78 eV at 300 K. The two states' parabolas cross 0.19 eV up, which is the classical barrier to capture without light. Any error in HSE06's gap passes into these energies. Stiff modes rule the phonons' mean energy, so the Huang–Rhys factor is a lower bound. The electron is taken from its band's edge, though by this method it first traps itself in this crystal, by 0.67 eV, which would lower the zero-phonon line by as much. In our tests in GaN, this method's emission peaks were 0.15 to 0.9 eV too low.", "These further numbers aren't settled. A state at a charge of +2 isn't counted, since this method can't put a further, loosely held hole on the same footing as the trapped first one. If it is counted, then by r²SCAN's own states, at +3, +2, +1, 0 and −1, without the trapped one, (+2/+1) lies 0.48 eV above the valence-band top.", "At a charge of +1 the second hole comes out 1.31 eV less deep than the first, but from plain r²SCAN, which tends to spread such carriers. So that charge may well lie lower, and its energy and levels aren't settled. By this method a hole also traps itself in the perfect crystal, by 0.64 eV, so no more than the rest of its depth binds it to the defect.", "These numbers aren't settled, and are only for information. With the Fermi level at the valence-band top, the formation energy came out at 1.86 eV at a charge of +1. Counted from the valence-band top, the runs put the level (+1/0) at 0.31 eV.", "O₂ is taken as no richer than at 1000 K and 1 bar, and all else is at 0 K. With the Fermi level less than 0.29 eV below the conduction-band bottom its energy is below zero, so it would form until it had pushed the Fermi level back."]}, "run_times": {"this_property": ["Our DFT code, r²SCAN single point (15 atoms, 4×4×4 k-mesh): 6 s on 4 vCPUs (AMD EPYC).", "Our DFT code, HSE06 single point with band energies (15 atoms, 50 k-points, bands at 2 k-points): 29 s on 16 vCPUs (AMD EPYC).", "Our DFT code, r²SCAN single point with band energies (15 atoms, 196 k-points, bands at 4 k-points): 7 s on 4 vCPUs (AMD EPYC).", "Our DFT code, r²SCAN DFPT Γ-point phonons, permittivity and Born charges with their ground state (15 atoms, 4×4×4 k-mesh, further k-points of its own for the field's response): 15 s on 16 vCPUs (AMD EPYC).", "pydefect, finite-size charge corrections, 30 runs: 2 to 5 s each on 4 vCPUs, summing to 74 s.", "Our DFT code, r²SCAN single point, 7 runs (90 atoms, 1 k-point): from 17 s to 47 s (spin-polarised) on 4 vCPUs (Intel Xeon), summing to 3.5 min.", "Our DFT code, r²SCAN single point with band energies (15 atoms, 196 k-points, bands at 16 k-points): 11 s on 4 vCPUs (Intel Xeon).", "Its runs, timed or not, include those on the perfect crystal, and any on an element, but not those behind its hull of competing phases."]}}